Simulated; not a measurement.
{"material": "Mo₂B on AlSb(001)", "family": "metallic compounds on III–V and II–VI semiconductors", "design": {"semiconductor": "AlSb", "face": "(001)", "contact": "Mo2B"}, "name": "Mo₂B on AlSb(001)", "semiconductor": "AlSb", "semiconductor_face": "(001)", "contact": "Mo2B", "contact_structure": "relaxed from COD 1511240", "contact_space_group": "I4/mcm", "spin": "none, so any magnetic order is left out", "terminating_element": null, "segregated_element": null, "method": "Periodic cells of alternating semiconductor and contact, each with two interfaces and its own orientation of the contact, which takes the strain. The learned potential PET-MAD chose each cell's endings and arrangement. Our DFT code then relaxed all but the semiconductor's middle in r²SCAN (PAW, 480 eV). A barrier joins r²SCAN's Fermi level to the bulk's HSE06 band edges through the electrostatic potential in that middle, with spin–orbit coupling in the valence edge. It and the interface energy are means of the cell's two interfaces. The interface energy is against the bulk semiconductor and the strained contact, whose strain energy is the learned potential's, at the chemical potentials given, which are in the middle of any range that is left free, and against the pure element for any added atoms. That with no reservoir has each cell at the potentials that favour it least, of those that the two crystals allow. A relaxation has settled once its forces are under 0.12 eV/Å and the next step promises under 0.03 eV, or once they are under 0.35 eV/Å and two steps have gained under 0.03 eV.", "check_against_measurements": {"summary": "This method failed its comparison with measurements on such contacts. Against 47 published barriers of cleanly laid contacts on III–V crystals, nearly all pure metals and two on an antimony-covered face, it was 0.30 eV off (root mean square), and 0.19 eV too low on average. The difference between two contacts on one crystal was 0.22 eV off, which is worse than the 0.17 eV of predicting none, though the difference between two semiconductors under one metal did beat that. These compounds, the ordered alloys and interface energies are unchecked. So these values are this method's, and aren't known to be a real contact's.", "properties": {}}, "notes": ["with one cell, the barrier is that of the arrangement found, and another search could give a different one", "every interface is clean and at 0 K; the search lets the outer 3 to 4 Å of each crystal mix, which for a reactive metal can take up most or all of the contact, as that may be only 11 Å thick", "the search is short and can miss the lowest arrangement, and the barriers have no image lowering or band bending", "the k-mesh is shifted to leave out the zone's centre, so states at a band's very edge aren't sampled; a negative barrier means that the Fermi level lies in the band, and its size is rough", "VASP supplied the band edges' small steps from the k-mesh to the true extrema, and the spin–orbit shift"], "electron_barrier_eV": 0.78, "hole_barrier_eV": 0.79, "hse06_band_gap_eV": 1.57, "interface_energy_J_per_m2": 1.71, "interface_energy_with_no_reservoir_J_per_m2": 1.81, "values_are": "means over the cells", "cells_without_a_result": 0, "barrier_standard_error_eV": 0.14, "barrier_standard_error_is": "from the 0.14 eV by which such a contact's cells usually scatter", "chemical_potentials_against_the_elements_eV": {"Al": -0.27, "Sb": -0.27, "Mo": -0.25, "B": -0.49}, "cells": [{"contact_face": "(101)", "contact_strains_percent": [1.0, -6.4], "area_angstrom2": 114.6, "formula": "Al54B48Mo96Sb49", "electron_barrier_eV": 0.78, "hole_barrier_eV": 0.79, "interface_energy_J_per_m2": 1.71, "k_mesh": [4, 2, 1], "largest_force_eV_per_angstrom": 0.092, "relaxation_settled": true, "thickest_mixed_layer_angstrom": 0.0, "contact_atoms": 144, "contact_atoms_over_3.6_angstrom_from_the_semiconductors": 96, "structure_from_the_learned_potential": {"lattice_angstrom": [[8.74, 0.0, 0.0], [0.0, 13.11, 0.0], [-2.829, -2.266, 40.208]], "species": ["Mo", "Mo", "Mo", "Mo", "Mo", "Mo", "B", "B", "B", "B", "B", "B", "Mo", "Mo", "Mo", "Mo", "Mo", "Mo", "B", "B", "Mo", "Mo", "Mo", "Mo", "B", "B", "B", "B", "Mo", "Mo", "Mo", "Mo", "Mo", "Mo", "Mo", "Mo", "Al", "Al", "Al", "Al", "Al", "Al", "Sb", "Sb", "Sb", "Sb", "Sb", "Sb", "Al", "Al", "Al", "Al", "Al", "Al", "Sb", "Sb", "Sb", "Sb", "Sb", "Sb", "Al", "Al", "Al", "Al", "Al", "Al", "Sb", "Sb", "Sb", "Sb", "Sb", "Sb", "Al", "Al", "Al", "Al", "Al", "Al", "Sb", "Sb", "Sb", "Sb", "Sb", "Sb", "Al", "Al", "Al", "Al", "Al", "Al", "Sb", "Sb", "Sb", "Sb", "Sb", "Sb", "Al", "Al", "Al", "Al", "Al", "Al", "Sb", "Sb", "Sb", "Sb", "Sb", "Sb", "Al", "Al", "Al", "Al", "Al", "Al", "Sb", "Sb", "Sb", "Sb", "Sb", "Sb", "Al", "Al", "Al", "Al", "Al", "Al", "Sb", "Sb", "Sb", "Sb", "Sb", "Sb", "Sb", "Al", "Al", "Al", "Al", "Al", "Al", "Mo", "Mo", "Mo", "Mo", "Mo", "Mo", "Mo", "Mo", "Mo", "Mo", "Mo", "B", "B", "B", "B", "Mo", "B", "B", "Mo", "Mo", "Mo", "Mo", "Mo", "Mo", "B", "B", "B", "B", "B", "B", "Mo", "Mo", "Mo", "Mo", "Mo", "Mo", "Mo", "Mo", "Mo", "Mo", "Mo", "Mo", "B", "B", "B", "B", "B", "B", "Mo", "Mo", "Mo", "Mo", "Mo", "Mo", "Mo", "Mo", "Mo", "Mo", "Mo", "Mo", "B", "B", "B", "B", "B", "B", "Mo", "Mo", "Mo", "Mo", "Mo", "Mo", "Mo", "Mo", "Mo", "Mo", "Mo", "Mo", "B", "B", "B", "B", "B", "B", "Mo", "Mo", "Mo", "Mo", "Mo", "Mo", "Mo", "Mo", "Mo", "Mo", "Mo", "Mo", "B", "B", "B", "B", "B", "B", "Mo", "Mo", "Mo", "Mo", "Mo", "Mo"], "cartesian_positions_angstrom": [[4.146, 8.003, -15.231], [8.516, 8.003, -15.231], [7.068, 3.62, -15.179], [2.698, 3.62, -15.179], [1.227, 12.395, -15.171], [5.597, 12.395, -15.171], [6.32, 8.478, -14.67], [1.95, 8.478, -14.67], [4.868, 4.098, -14.642], [0.498, 4.098, -14.642], [7.794, 12.858, -14.614], [3.424, 12.858, -14.614], [6.209, 6.149, -14.594], [1.839, 6.149, -14.594], [3.298, 10.515, -14.587], [7.668, 10.515, -14.586], [4.779, 1.785, -14.541], [0.409, 1.785, -14.54], [2.416, 12.104, -13.283], [6.786, 12.104, -13.283], [3.927, 5.67, -13.257], [8.297, 5.669, -13.257], [0.984, 10.018, -13.249], [5.354, 10.018, -13.249], [5.288, 7.752, -13.256], [0.918, 7.752, -13.256], [3.852, 3.379, -13.17], [8.222, 3.379, -13.17], [6.904, 1.294, -13.134], [2.534, 1.294, -13.134], [7.498, 8.213, -12.723], [3.128, 8.213, -12.723], [6.046, 3.892, -12.669], [1.676, 3.892, -12.668], [0.276, 12.525, -12.618], [4.646, 12.525, -12.618], [4.707, 1.927, -11.692], [0.336, 1.927, -11.692], [1.662, 6.353, -11.686], [6.032, 6.353, -11.686], [7.464, 10.679, -11.666], [3.093, 10.679, -11.666], [6.737, 0.02, -10.421], [2.367, 0.02, -10.421], [2.349, 8.575, -9.996], [6.719, 8.575, -9.996], [6.246, 4.223, -9.942], [1.875, 4.223, -9.942], [4.492, 0.064, -8.619], [0.122, 0.064, -8.619], [4.493, 8.724, -8.47], [0.123, 8.724, -8.47], [4.109, 4.358, -8.435], [8.479, 4.358, -8.435], [4.355, 2.164, -6.95], [4.366, 6.55, -6.928], [4.401, 10.97, -7.022], [-0.015, 2.164, -6.95], [-0.004, 6.55, -6.928], [0.031, 10.97, -7.022], [6.555, 10.925, -5.408], [6.555, 2.185, -5.408], [6.555, 6.555, -5.408], [2.185, 10.925, -5.408], [2.185, 2.185, -5.408], [2.185, 6.555, -5.408], [6.555, 0.0, -3.863], [6.555, 4.37, -3.863], [6.555, 8.74, -3.863], [2.185, 0.0, -3.863], [2.185, 4.37, -3.863], [2.185, 8.74, -3.863], [0.0, 8.74, -2.318], [0.0, 13.11, -2.318], [0.0, 4.37, -2.318], [4.37, 8.74, -2.318], [4.37, 13.11, -2.318], [4.37, 4.37, -2.318], [0.0, 10.925, -0.772], [0.0, 2.185, -0.772], [0.0, 6.555, -0.772], [4.37, 10.925, -0.772], [4.37, 2.185, -0.772], [4.37, 6.555, -0.772], [2.185, 6.555, 0.772], [2.185, 10.925, 0.772], [2.185, 2.185, 0.772], [6.555, 6.555, 0.772], [6.555, 10.925, 0.772], [6.555, 2.185, 0.772], [2.185, 8.74, 2.318], [2.185, 0.0, 2.318], [2.185, 4.37, 2.318], [6.555, 8.74, 2.318], [6.555, 0.0, 2.318], [6.555, 4.37, 2.318], [4.37, 4.37, 3.863], [4.37, 8.74, 3.863], [4.37, 13.11, 3.863], [0.0, 4.37, 3.863], [0.0, 8.74, 3.863], [0.0, 13.11, 3.863], [4.37, 6.555, 5.408], [4.37, 10.925, 5.408], [4.37, 2.185, 5.408], [0.0, 6.555, 5.408], [0.0, 10.925, 5.408], [0.0, 2.185, 5.408], [6.557, 2.298, 6.869], [6.554, 6.494, 6.935], [6.553, 10.873, 6.956], [2.182, 2.189, 6.942], [2.186, 6.546, 6.978], [2.186, 10.88, 6.965], [6.451, 0.111, 8.288], [2.076, 0.002, 8.475], [6.654, 8.624, 8.499], [6.556, 4.354, 8.574], [2.183, 4.342, 8.556], [2.281, 8.705, 8.596], [8.546, 0.182, 9.885], [4.31, 0.199, 9.881], [4.535, 8.652, 10.133], [0.066, 8.734, 10.126], [4.358, 4.302, 10.142], [8.744, 4.338, 10.148], [5.136, 11.155, 11.259], [7.962, 11.11, 11.309], [8.299, 2.132, 11.824], [3.94, 2.108, 11.839], [0.678, 6.411, 11.857], [5.051, 6.351, 11.868], [2.229, 10.717, 12.077], [8.661, 8.847, 13.019], [2.877, 4.44, 13.013], [7.238, 4.454, 13.024], [4.377, 8.799, 13.037], [1.464, 0.049, 13.044], [5.891, 13.102, 13.061], [5.915, 2.45, 13.893], [1.542, 2.466, 13.896], [7.278, 6.886, 13.914], [2.922, 6.854, 13.92], [0.032, 11.246, 14.0], [4.409, 11.22, 14.01], [0.675, 5.058, 14.531], [5.041, 5.047, 14.544], [3.622, 0.674, 14.552], [7.986, 0.686, 14.554], [2.118, 9.373, 14.563], [6.61, 11.68, 14.592], [3.748, 2.991, 14.58], [8.118, 2.998, 14.581], [0.763, 7.364, 14.599], [6.494, 9.396, 14.608], [5.132, 7.348, 14.621], [2.255, 11.7, 14.642], [7.155, 4.558, 15.885], [2.781, 4.556, 15.884], [1.346, 0.185, 15.906], [5.712, 0.192, 15.911], [8.598, 8.93, 15.928], [4.227, 8.922, 15.932], [8.487, 6.604, 15.947], [4.116, 6.597, 15.96], [2.702, 2.236, 15.955], [7.071, 2.241, 15.959], [1.224, 10.961, 15.999], [5.588, 10.974, 16.0], [4.89, 2.697, 16.499], [0.522, 2.7, 16.499], [1.941, 7.06, 16.519], [6.313, 7.053, 16.528], [7.776, 11.445, 16.543], [3.399, 11.436, 16.564], [1.941, 9.428, 17.673], [3.413, 0.707, 17.658], [4.858, 5.062, 17.652], [6.31, 9.434, 17.669], [7.785, 0.709, 17.654], [0.488, 5.067, 17.648], [2.662, 5.509, 18.18], [4.116, 9.875, 18.205], [5.586, 1.143, 18.188], [7.032, 5.508, 18.185], [8.487, 9.882, 18.2], [1.215, 1.143, 18.189], [4.004, 7.555, 18.262], [5.469, 11.934, 18.266], [6.933, 3.195, 18.248], [8.374, 7.559, 18.26], [1.098, 11.935, 18.271], [2.562, 3.194, 18.248], [1.758, 7.088, 19.594], [3.223, 11.463, 19.608], [4.682, 2.721, 19.59], [6.129, 7.089, 19.595], [7.592, 11.464, 19.606], [0.312, 2.722, 19.59], [1.643, 4.767, 19.649], [3.1, 9.14, 19.665], [4.562, 0.403, 19.662], [6.014, 4.767, 19.651], [7.47, 9.141, 19.664], [0.191, 0.404, 19.662], [3.815, 5.209, 20.187], [5.273, 9.583, 20.201], [6.736, 0.842, 20.195], [8.186, 5.21, 20.187], [0.903, 9.583, 20.2], [2.365, 0.842, 20.195], [3.817, 7.595, 21.345], [5.282, 11.968, 21.359], [6.736, 3.223, 21.345], [8.187, 7.595, 21.344], [0.912, 11.968, 21.358], [2.366, 3.223, 21.345], [4.539, 3.667, 21.875], [5.99, 8.043, 21.881], [7.457, 12.411, 21.895], [0.168, 3.667, 21.876], [1.62, 8.043, 21.88], [3.087, 12.411, 21.896], [5.871, 5.717, 21.934], [7.332, 10.089, 21.949], [0.05, 1.347, 21.946], [1.5, 5.718, 21.934], [2.961, 10.088, 21.949], [4.42, 1.347, 21.946], [3.625, 5.246, 23.269], [5.086, 9.622, 23.289], [6.547, 0.874, 23.296], [7.996, 5.246, 23.269], [0.715, 9.622, 23.288], [2.177, 0.874, 23.296], [3.514, 2.921, 23.355], [4.968, 7.303, 23.342], [6.44, 11.672, 23.364], [7.884, 2.921, 23.355], [0.598, 7.303, 23.342], [2.07, 11.672, 23.364], [5.684, 3.361, 23.881], [7.141, 7.751, 23.881], [8.614, 12.109, 23.896], [1.314, 3.361, 23.881], [2.771, 7.751, 23.881], [4.244, 12.109, 23.896]]}, "structure_relaxed_in_r2scan": {"lattice_angstrom": [[8.74, 0.0, 0.0], [0.0, 13.11, 0.0], [-2.801, -2.242, 40.283]], "species": ["Mo", "Mo", "Mo", "Mo", "Mo", "Mo", "B", "B", "B", "B", "B", "B", "Mo", "Mo", "Mo", "Mo", "Mo", "Mo", "B", "B", "Mo", "Mo", "Mo", "Mo", "B", "B", "B", "B", "Mo", "Mo", "Mo", "Mo", "Mo", "Mo", "Mo", "Mo", "Al", "Al", "Al", "Al", "Al", "Al", "Sb", "Sb", "Sb", "Sb", "Sb", "Sb", "Al", "Al", "Al", "Al", "Al", "Al", "Sb", "Sb", "Sb", "Sb", "Sb", "Sb", "Al", "Al", "Al", "Al", "Al", "Al", "Sb", "Sb", "Sb", "Sb", "Sb", "Sb", "Al", "Al", "Al", "Al", "Al", "Al", "Sb", "Sb", "Sb", "Sb", "Sb", "Sb", "Al", "Al", "Al", "Al", "Al", "Al", "Sb", "Sb", "Sb", "Sb", "Sb", "Sb", "Al", "Al", "Al", "Al", "Al", "Al", "Sb", "Sb", "Sb", "Sb", "Sb", "Sb", "Al", "Al", "Al", "Al", "Al", "Al", "Sb", "Sb", "Sb", "Sb", "Sb", "Sb", "Al", "Al", "Al", "Al", "Al", "Al", "Sb", "Sb", "Sb", "Sb", "Sb", "Sb", "Sb", "Al", "Al", "Al", "Al", "Al", "Al", "Mo", "Mo", "Mo", "Mo", "Mo", "Mo", "Mo", "Mo", "Mo", "Mo", "Mo", "B", "B", "B", "B", "Mo", "B", "B", "Mo", "Mo", "Mo", "Mo", "Mo", "Mo", "B", "B", "B", "B", "B", "B", "Mo", "Mo", "Mo", "Mo", "Mo", "Mo", "Mo", "Mo", "Mo", "Mo", "Mo", "Mo", "B", "B", "B", "B", "B", "B", "Mo", "Mo", "Mo", "Mo", "Mo", "Mo", "Mo", "Mo", "Mo", "Mo", "Mo", "Mo", "B", "B", "B", "B", "B", "B", "Mo", "Mo", "Mo", "Mo", "Mo", "Mo", "Mo", "Mo", "Mo", "Mo", "Mo", "Mo", "B", "B", "B", "B", "B", "B", "Mo", "Mo", "Mo", "Mo", "Mo", "Mo", "Mo", "Mo", "Mo", "Mo", "Mo", "Mo", "B", "B", "B", "B", "B", "B", "Mo", "Mo", "Mo", "Mo", "Mo", "Mo"], "cartesian_positions_angstrom": [[4.173, 8.022, -15.25], [8.544, 8.02, -15.25], [7.089, 3.631, -15.171], [2.719, 3.63, -15.172], [1.247, 12.403, -15.201], [5.617, 12.403, -15.201], [6.344, 8.493, -14.693], [1.974, 8.493, -14.692], [4.89, 4.119, -14.677], [0.521, 4.119, -14.678], [7.806, 12.87, -14.668], [3.436, 12.871, -14.669], [6.227, 6.177, -14.638], [1.857, 6.177, -14.638], [3.307, 10.532, -14.664], [7.676, 10.531, -14.663], [4.787, 1.807, -14.603], [0.418, 1.807, -14.604], [2.427, 12.101, -13.321], [6.797, 12.101, -13.321], [3.957, 5.705, -13.299], [8.326, 5.702, -13.3], [0.99, 10.043, -13.306], [5.36, 10.044, -13.306], [5.282, 7.75, -13.269], [0.913, 7.749, -13.268], [3.854, 3.396, -13.211], [8.224, 3.394, -13.211], [6.903, 1.268, -13.17], [2.533, 1.268, -13.17], [7.471, 8.219, -12.731], [3.1, 8.219, -12.73], [6.043, 3.9, -12.678], [1.673, 3.899, -12.679], [0.284, 12.521, -12.686], [4.654, 12.522, -12.686], [4.669, 1.943, -11.756], [0.3, 1.942, -11.757], [1.648, 6.362, -11.663], [6.017, 6.363, -11.662], [7.44, 10.686, -11.686], [3.07, 10.686, -11.686], [6.663, -0.032, -10.387], [2.293, -0.032, -10.388], [2.34, 8.515, -9.998], [6.711, 8.516, -9.998], [6.289, 4.235, -9.942], [1.919, 4.236, -9.942], [4.452, 0.063, -8.631], [0.083, 0.064, -8.631], [4.497, 8.713, -8.477], [0.127, 8.713, -8.477], [4.146, 4.371, -8.435], [8.516, 4.371, -8.434], [4.347, 2.166, -6.944], [4.371, 6.554, -6.915], [4.391, 10.969, -7.019], [-0.022, 2.166, -6.943], [0.001, 6.554, -6.914], [0.021, 10.97, -7.019], [6.555, 10.925, -5.408], [6.555, 2.185, -5.408], [6.555, 6.555, -5.408], [2.185, 10.925, -5.408], [2.185, 2.185, -5.408], [2.185, 6.555, -5.408], [6.555, 0.0, -3.863], [6.555, 4.37, -3.863], [6.555, 8.74, -3.863], [2.185, 0.0, -3.863], [2.185, 4.37, -3.863], [2.185, 8.74, -3.863], [0.0, 8.74, -2.318], [0.0, 13.11, -2.318], [0.0, 4.37, -2.318], [4.37, 8.74, -2.318], [4.37, 13.11, -2.318], [4.37, 4.37, -2.318], [0.0, 10.925, -0.772], [0.0, 2.185, -0.772], [0.0, 6.555, -0.772], [4.37, 10.925, -0.772], [4.37, 2.185, -0.772], [4.37, 6.555, -0.772], [2.185, 6.555, 0.772], [2.185, 10.925, 0.772], [2.185, 2.185, 0.772], [6.555, 6.555, 0.772], [6.555, 10.925, 0.772], [6.555, 2.185, 0.772], [2.185, 8.74, 2.318], [2.185, 0.0, 2.318], [2.185, 4.37, 2.318], [6.555, 8.74, 2.318], [6.555, 0.0, 2.318], [6.555, 4.37, 2.318], [4.37, 4.37, 3.863], [4.37, 8.74, 3.863], [4.37, 13.11, 3.863], [0.0, 4.37, 3.863], [0.0, 8.74, 3.863], [0.0, 13.11, 3.863], [4.37, 6.555, 5.408], [4.37, 10.925, 5.408], [4.37, 2.185, 5.408], [0.0, 6.555, 5.408], [0.0, 10.925, 5.408], [0.0, 2.185, 5.408], [6.557, 2.266, 6.887], [6.55, 6.484, 6.937], [6.556, 10.879, 6.957], [2.186, 2.184, 6.949], [2.182, 6.524, 6.973], [2.187, 10.876, 6.965], [6.46, 0.079, 8.327], [2.091, -0.018, 8.473], [6.652, 8.631, 8.48], [6.534, 4.338, 8.558], [2.169, 4.33, 8.551], [2.267, 8.69, 8.558], [8.573, 0.128, 9.913], [4.312, 0.11, 9.917], [4.512, 8.578, 10.079], [0.076, 8.691, 10.112], [4.343, 4.249, 10.148], [8.719, 4.292, 10.14], [5.122, 11.021, 11.274], [7.952, 11.04, 11.301], [8.328, 2.096, 11.805], [3.951, 2.041, 11.83], [0.643, 6.377, 11.829], [5.025, 6.347, 11.822], [2.194, 10.671, 12.098], [8.667, 8.863, 13.047], [2.864, 4.472, 13.022], [7.244, 4.482, 13.023], [4.382, 8.811, 13.074], [1.48, 0.071, 13.05], [5.867, 13.117, 13.083], [5.914, 2.475, 13.889], [1.529, 2.492, 13.908], [7.259, 6.918, 13.921], [2.921, 6.876, 13.943], [0.012, 11.281, 13.988], [4.411, 11.236, 14.012], [0.659, 5.045, 14.551], [5.029, 5.039, 14.566], [3.612, 0.687, 14.562], [7.98, 0.677, 14.566], [2.102, 9.37, 14.563], [6.601, 11.685, 14.605], [3.75, 3.002, 14.574], [8.117, 3.003, 14.578], [0.765, 7.363, 14.603], [6.484, 9.379, 14.623], [5.13, 7.353, 14.637], [2.26, 11.725, 14.634], [7.141, 4.555, 15.92], [2.768, 4.554, 15.925], [1.324, 0.198, 15.934], [5.685, 0.197, 15.943], [8.594, 8.94, 15.96], [4.208, 8.93, 15.97], [8.466, 6.618, 15.955], [4.101, 6.604, 15.987], [2.679, 2.245, 15.97], [7.047, 2.244, 15.967], [1.199, 10.978, 16.004], [5.561, 10.982, 16.014], [4.862, 2.711, 16.502], [0.493, 2.711, 16.507], [1.914, 7.068, 16.518], [6.29, 7.061, 16.528], [7.748, 11.458, 16.538], [3.374, 11.451, 16.562], [1.953, 9.449, 17.7], [3.422, 0.727, 17.695], [4.87, 5.08, 17.684], [6.322, 9.452, 17.694], [7.795, 0.725, 17.685], [0.497, 5.087, 17.678], [2.669, 5.536, 18.193], [4.124, 9.906, 18.217], [5.593, 1.171, 18.196], [7.04, 5.531, 18.199], [8.493, 9.909, 18.206], [1.221, 1.17, 18.203], [3.998, 7.588, 18.284], [5.462, 11.971, 18.292], [6.925, 3.225, 18.275], [8.368, 7.59, 18.281], [1.093, 11.972, 18.295], [2.553, 3.226, 18.278], [1.765, 7.093, 19.618], [3.228, 11.466, 19.635], [4.689, 2.719, 19.615], [6.138, 7.088, 19.622], [7.598, 11.466, 19.628], [0.319, 2.721, 19.62], [1.624, 4.766, 19.701], [3.085, 9.143, 19.712], [4.543, 0.403, 19.72], [5.996, 4.763, 19.705], [7.454, 9.144, 19.708], [0.171, 0.405, 19.719], [3.802, 5.238, 20.192], [5.262, 9.618, 20.203], [6.719, 0.874, 20.204], [8.172, 5.237, 20.193], [0.889, 9.618, 20.201], [2.349, 0.874, 20.209], [3.849, 7.615, 21.383], [5.317, 11.992, 21.408], [6.774, 3.242, 21.398], [8.219, 7.616, 21.383], [0.947, 11.991, 21.406], [2.403, 3.245, 21.397], [4.578, 3.716, 21.87], [6.027, 8.087, 21.876], [7.493, 12.459, 21.892], [0.209, 3.717, 21.875], [1.657, 8.09, 21.875], [3.123, 12.458, 21.897], [5.888, 5.764, 21.956], [7.343, 10.139, 21.968], [0.065, 1.401, 21.979], [1.519, 5.767, 21.953], [2.971, 10.138, 21.969], [4.434, 1.403, 21.98], [3.652, 5.26, 23.3], [5.113, 9.639, 23.311], [6.568, 0.89, 23.326], [8.023, 5.261, 23.3], [0.742, 9.639, 23.312], [2.199, 0.89, 23.328], [3.519, 2.933, 23.42], [4.981, 7.322, 23.374], [6.452, 11.69, 23.41], [7.89, 2.932, 23.42], [0.611, 7.322, 23.372], [2.082, 11.69, 23.41], [5.692, 3.396, 23.906], [7.155, 7.776, 23.891], [8.624, 12.148, 23.92], [1.322, 3.396, 23.907], [2.785, 7.776, 23.891], [4.255, 12.147, 23.92]]}}], "notes_on_the_results": {"notes": ["the search could add or remove atoms at the chemical potentials given, as if from a reservoir, and the interface energy includes what that gained; had the two crystals been their only source, with pure elements left over, the same cells would give 1.81 J/m², or less if those elements reacted in turn"]}, "run_times": ["structure search with the learned potential PET-MAD, 2 runs (226 to 247 atoms): 1,300 to 1,786 s each on 16 vCPUs (AMD EPYC).", "r²SCAN relaxation in our DFT code (247 atoms): 364 s on 60 vCPUs (Intel Xeon).", "r²SCAN single point in our DFT code (247 atoms): 487 s on 60 vCPUs (AMD EPYC)."]}